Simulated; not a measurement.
{"formula": "Tl2AgMnBr6", "space_group": "C2/m", "property": "orbital make-up of the electronic states", "method": {"name": "r²SCAN+U+rVV10 (U = 1.7 eV on Mn), with Löwdin's projections of the states", "program": "our DFT code", "known_error": "In our tests on eleven compounds of Cr to Ni, VASP's U, which acts on other orbitals than our DFT code's, gave the d states 1 to 9 points more of the valence edge, in one made the lowest empty state another band's, and moved the d states' centre up by up to 0.4 eV and the anion's p down by up to 0.6 in the five where those were compared, while another choice of orbitals often changes a share by 10 to 60% of itself."}, "notes": ["Our DFT code projects the states on free atoms' orbitals, made orthogonal by Löwdin's method, and our own script averages over energy, so counts and shares are approximate.", "A shell's centre is the mean energy of the middle 80% of its filled states, over all its element's atoms, and its marks are the means around their 10% and 90% points. Its count includes its share of the bonds, so a formally empty shell has one too.", "Energies are from the Fermi level, and states are counted down to −12 eV, or −17 for Tl 6s, Tl 6p and Br 4p. A shell may have gaps between its marks, so its centre is a mean and needn't be a level. Weight in a distant band can pull a mark far out, and the centre too.", "The U lowers the filled states of the shell that it acts on and raises the empty ones, so these figures depend on its size.", "Densities of states are of both spins, and are converged to about 5%, except beside narrow peaks and in dips. Those at the Fermi level are averaged over about 0.1 eV, so beside a steep edge they take in its tail.", "The rest of the states lies in shells that aren't named, such as most elements' outer s, or in no orbital, as between the atoms. Most metals' empty p shells aren't projected on, so their neighbours' counts and shares take in part of that weight.", "These states are calculated without spin–orbit coupling, which would split Br 4p and Tl 6p.", "The remaining notes are on the crystal's structure and ground state.", "r²SCAN+U+rVV10 can choose the wrong magnetic order, or give one to a crystal that really has none."], "caution": "The crystal's structure or ground state is in some doubt; see the notes after the results.", "structure": {"cell": {"a": 12.706, "b": 7.374, "c": 7.601, "beta": 125.64}, "sites": [["Tl", "4i", 0.2482, 0, 0.7397], ["Ag", "2a", 0, 0, 0], ["Mn", "2d", 0, 0.5, 0.5], ["Br", "4i", 0.253, 0, 0.1823], ["Br", "8j", 0.0382, 0.2551, 0.2988]], "relaxed_in": "r²SCAN+U+rVV10 (U = 1.7 eV on Mn)", "starting_structure": "a calculated one from the Open Quantum Materials Database"}, "values": {"filled_shells": {"Tl 6s": {"electrons_per_atom": 2.0, "centre_eV": -3.78, "lower_mark_eV": -4.9, "upper_mark_eV": -0.9}, "Tl 6p": {"electrons_per_atom": 0.8, "centre_eV": null, "lower_mark_eV": null, "upper_mark_eV": -1.4}, "Ag 4d": {"electrons_per_atom": 9.7, "centre_eV": -3.22, "lower_mark_eV": -4.5, "upper_mark_eV": -1.3}, "Mn 3d": {"electrons_per_atom": 5.2, "centre_eV": -3.87, "lower_mark_eV": -4.8, "upper_mark_eV": -1.7}, "Br 4p": {"electrons_per_atom": 5.4, "centre_eV": -2.18, "lower_mark_eV": -4.5, "upper_mark_eV": -0.8}}, "states_at_the_fermi_level_per_eV_per_atom": 0.13, "mean_states_per_eV_per_atom_in_ranges_from_the_fermi_level": {"−1.5 to 0 eV": 1.02, "−0.3 to 0 eV": 0.15, "0 to 0.3 eV": 0.16, "0 to 1.5 eV": 0.067}, "shares_at_the_fermi_level_percent": {"Br 4p": 68, "Ag 4d": 17, "Mn 3d": 12, "the rest": 3}, "states_at_the_fermi_level_per_eV_per_atom_of_its_element": {"Tl 6s": 0.003, "Tl 6p": 0.003, "Ag 4d": 0.22, "Mn 3d": 0.16, "Br 4p": 0.15}}, "ground_state": {"method": "r²SCAN+U+rVV10", "program": "our DFT code", "energy_above_hull_meV_per_atom": 33, "magnetic_order": "ferromagnetic"}, "notes_on_the_results": {"notes": ["Part of Tl 6p lies far down, among the s bands, which pull its lower mark down to −14.6 eV, and can pull its centre too, which comes out at −4.52 eV, so neither is given as a value.", "Within 1.5 eV of the Fermi level the density of states, per eV and atom and averaged over about 0.1 eV, is highest (1.92) at −1.15 eV. It stays above half of that from −2.28 to −0.68 eV, which reaches beyond those 1.5 eV. Within 1.5 eV of the Fermi level it is lowest (0.000) at the upper end of that range.", "The remaining notes are on the crystal's structure and ground state.", "The electrons with a U may settle in several states, and this is the lowest that a search found in this cell.", "The crystal comes out as a metal with its U, which suits insulators: a U favours moments, and an order of charges or orbitals that would open a gap can be missed."]}, "run_times": {"this_property": ["Our DFT code, r²SCAN+U+rVV10 single point with density of states (10 atoms, 7×7×7 k-mesh, 13×13×13 k-mesh for the density of states, spin-polarised): 3.4 min on 16 vCPUs (Intel Xeon)."]}}